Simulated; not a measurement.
{"step": "HCOOH* → COOH* + H*", "covered_by": "F*, 12 in the cell, or 11.6 a nm²", "face": "Ir(111)", "about": "Part of a network of reactions for the thermal atomic layer deposition of Ir on itself. The slab was cut from the crystal at rev-vdW-DF2's lattice (a = 3.859 Å), and is 11.1 Å thick, with its lowest 67% of atoms held. In rev-vdW-DF2's tests of this slab with Cl, CO and an adatom, a finer k-mesh than the energies' moved an energy of adsorption by up to 0.02 eV (1.0%), a wider cell (where the site was the same) by 0.05 eV (2.3%), and more held layers by 0.06 eV (2.9%), where the percentages are of those energies' mean size.", "method": "Plane-wave PAW DFT in our DFT code. rev-vdW-DF2 made the structures and vibrations, from starts that learned potentials proposed, and r²SCAN+rVV10, optB88-vdW and RPBE are single points on those structures. optB88-vdW is close kin to rev-vdW-DF2, so their agreement shows little. RPBE has no dispersion, so it binds large fragments too weakly, to the slab and to each other. A star marks what is adsorbed. Energies are electronic, with no zero-point energy unless they say so. PET-MAD ran with D3 dispersion. The slab is Ir96, with its lowest 64 atoms held, in a cell of 1.03 nm² by 27.5 Å, with a dipole correction. Its k-mesh is 2×2 shifted for structures and 3×3 shifted for energies, which are extrapolated from a Gaussian smearing of 0.2 eV. Each energy had a search for lower electronic states. rev-vdW-DF2's also tested for a magnet, and the other methods have spin only where it found one. In a bond or a structure the slab's atoms are marked (s) and the layer's (l), and z is from the slab's highest atom under the layer alone. Atoms count as bonded within 1.22 times the sum of their covalent radii plus 0.1 Å, and hollows of different stacking aren't told apart. Wavenumbers are with the slab held still, so by the reduced mass the stretch of a bond to one of its atoms is too low, by up to about half where that atom is much the lighter. The layer is held still too, so the stretch of a heavy atom's bond to one of its light atoms can be several times too low. The layer's copies are spectators, and whatever the equation names is added to them. Every structure has that same count, which stay whole on the slab but are arranged anew, and its energy is taken against the layer alone, as its own search arranged it, which needn't be the lowest way. What is added can squeeze the spectators into the rest of a small cell, which can cost more than on a wide face at this coverage. Only a metal atom that is added, bare or in a complex, may bond to spectators, and not if one of its ligands is their like. Any other bond to one counts as another species, and so as another step. Whether such a layer would form, or last at a process's temperature, isn't tested here. Each reactant and product is at its lowest found, in a cell of its own with the whole layer.", "the_layer_alone_in_rev-vdW-DF2": {"copies_by_their_bonds": {"F to 1 Ir": 12}}, "search": "The learned potential PET-MAD began 18 scans and 40 guesses with the bonds half made, tried tops in 96 further arrangements of the spectators, and refined the lowest. DFT tried 3 of its lowest paths, and a lower one may exist. Moves between sites, of the spectators too, are taken to be faster than the step.", "known_errors": ["Against 15 barriers of small molecules on Ru, Rh, Ir and NiAl, derived from measurements (three are those of functionals that match molecular beams, one of them RPBE), the mean absolute error was 0.41 eV (46% of the mean size) in rev-vdW-DF2, 0.50 (55%) in r²SCAN+rVV10, 0.35 (39%) in optB88-vdW and 0.16 (18%) in RPBE. On average rev-vdW-DF2 put the 7 from the gas 0.56 eV (77%) too low, the 5 splittings on the surface 0.29 eV (31%) too low and the 3 recombinations 0.28 eV (22%) too high. In rev-vdW-DF2, 29 differences between them of over 0.2 eV (0.87 on average) were 58% off, and 86% had the right sign. So rev-vdW-DF2 missed our pass mark (0.2 eV and 25%, with differences under 50% off and 85% right in sign). RPBE met it. Trends between faces are barely tested. No measured case had a halogen, a precursor or a large ligand, or was on Mo or a silicide.", "That check is of clean faces. Among spectators only two values were checked, water's binding among O on Ru and CO's barrier to burning among O on Rh (with 0.44 of a layer, against the measured 0.5), and the mean absolute error was 0.18 eV (20% of the mean size) in rev-vdW-DF2, 0.33 (37%) in r²SCAN+rVV10, 0.18 (21%) in optB88-vdW and 0.27 (30%) in RPBE. These are too few for a pass.", "A lower arrangement may exist. A fragment that is no step's reactant has seldom had such a start.", "Of 161 random states and tops on covered faces, a search twice as long from another seed found one lower by over 0.1 eV for 29 (18%), by 1.12 eV at most, and only a higher one for 25. It found one for 1 of the 2 that had none.", "In 14 random cases with no spin in the narrower cells, VASP's r²SCAN+rVV10 gave the saddles' heights over their two ends within 0.008 eV of this program's on average (1.0% of their mean size), and 0.04 eV at worst."], "outcome": "The top is a saddle that was converged on DFT's forces, with a negative curvature along its mode. DFT relaxations from its two sides gave the structures before and after it. Those could stop at 0.05 eV/Å, so either may be a shelf and no true minimum.", "top_above_the_reactants_eV": {"covered": {"rev-vdW-DF2": 0.82, "r²SCAN+rVV10": 0.83, "optB88-vdW": 0.9, "RPBE": 0.96, "range": "0.14 eV, 16% of their mean size (0.08 eV without RPBE)"}, "clean": {"rev-vdW-DF2": 0.65, "r²SCAN+rVV10": 0.65, "optB88-vdW": 0.7, "RPBE": 0.82}}, "top_above_the_free_molecule_eV": {"covered": {"rev-vdW-DF2": -0.89, "r²SCAN+rVV10": -1.23, "optB88-vdW": -0.89, "RPBE": 0.16, "range": "1.39 eV, 175% of their mean size (0.34 eV without RPBE)", "signs": "differ, but only by RPBE's"}, "clean": {"rev-vdW-DF2": -0.09, "r²SCAN+rVV10": -0.31, "optB88-vdW": -0.05, "RPBE": 0.76}}, "top_above_the_products_eV": {"covered": {"rev-vdW-DF2": 1.09, "r²SCAN+rVV10": 1.15, "optB88-vdW": 1.08, "RPBE": 0.98, "range": "0.17 eV, 16% of their mean size (0.07 eV without RPBE)"}, "clean": {"rev-vdW-DF2": 1.35, "r²SCAN+rVV10": 1.52, "optB88-vdW": 1.34, "RPBE": 1.37}}, "reaction_energy_eV": {"covered": {"rev-vdW-DF2": -0.28, "r²SCAN+rVV10": -0.33, "optB88-vdW": -0.18, "RPBE": -0.02, "range": "0.31 eV, 153% of their mean size (0.15 eV without RPBE)", "signs": "too near zero to tell"}, "clean": {"rev-vdW-DF2": -0.7, "r²SCAN+rVV10": -0.87, "optB88-vdW": -0.64, "RPBE": -0.56}}, "rise_of_the_top_from_the_clean_face_eV": {"rev-vdW-DF2": -0.8, "r²SCAN+rVV10": -0.92, "optB88-vdW": -0.84, "RPBE": -0.6, "range": "0.32 eV, 41% of their mean size (0.12 eV without RPBE)", "signs": "agree"}, "rates": {"about": "By transition-state theory, at kT/h over the highest in free energy of the top and the two sides, with no tunnelling, diffusion or count of equivalent paths. Where two fragments meet, a constant is per site, and is to be multiplied by both coverages. The adsorbate's atoms vibrate harmonically on a rigid slab, with imaginary modes and those under 50 cm⁻¹ raised to that, which understates the entropy of what is loosely bound. They leave out the layer's own vibrations and the entropy of its arrangements.", "°C": [200, 300, 400], "forward": {"rev-vdW-DF2_zero_point_change_to_the_top_eV": -0.07, "rev-vdW-DF2_prefactor_over_the_top_at_300_°C_per_s": "2.2e+12", "log10_rate_constant_per_s": {"rev-vdW-DF2": [4.4, 5.8, 6.8], "r²SCAN+rVV10": [4.3, 5.7, 6.7], "optB88-vdW": [3.4, 5.0, 6.1], "RPBE": [2.8, 4.5, 5.7], "range": [1.6, 1.3, 1.1], "range_without_RPBE": [1.0, 0.8, 0.7]}}, "backward": {"rev-vdW-DF2_zero_point_change_to_the_top_eV": 0.03, "rev-vdW-DF2_prefactor_over_the_top_at_300_°C_per_s": "9.2e+12", "log10_rate_constant_per_s": {"rev-vdW-DF2": [1.0, 3.1, 4.5], "r²SCAN+rVV10": [0.3, 2.6, 4.1], "optB88-vdW": [1.1, 3.2, 4.6], "RPBE": [2.2, 4.1, 5.4], "range": [1.9, 1.5, 1.3], "range_without_RPBE": [0.8, 0.6, 0.5]}}, "from_the_gas": {"about": "Of an ideal gas that is trapped at every collision, and then either leaves or takes this step, on 15 sites a nm². It assumes a free way to where the path begins, which may be a ready hole in the layer, so the real chance may be orders of magnitude lower.", "collisions_per_site_and_s_at_10_Pa": [12000.0, 11000.0, 10000.0], "log10_chance_per_collision_if_the_way_in_is_free": {"rev-vdW-DF2": [0.0, 0.0, 0.0], "r²SCAN+rVV10": [0.0, 0.0, 0.0], "optB88-vdW": [0.0, 0.0, 0.0], "RPBE": [-6.6, -6.3, -6.0], "range": [6.6, 6.3, 6.0], "range_without_RPBE": [0.0, 0.0, 0.0]}}}, "in_rev-vdW-DF2": {"apart": {"HCOOH*": "O to 1 Ir", "H*": "H to 1 Ir", "COOH*": "O to 1 Ir; C to 1 Ir"}, "along_the_path": {"before": {"eV_against_the_top_on_the_structures_mesh": -0.45, "parting_C2–H3_Å": 1.1, "bonded": "O to 1 Ir"}, "top": {"eV_against_the_top_on_the_structures_mesh": 0.0, "parting_C2–H3_Å": 1.2, "bonded": "O to 1 Ir; C to 1 Ir; H to 1 Ir"}, "after": {"eV_against_the_top_on_the_structures_mesh": -0.33, "parting_C2–H3_Å": 2.07, "bonded": "O to 1 Ir; C to 1 Ir; H to 1 Ir"}}, "at_the_top": {"bonds_to_the_slab_Å": {"O1–Ir(s)": [2.17], "C2–Ir(s)": [2.35], "H3–Ir(s)": [1.85]}, "own_bonds_Å": {"O1–C2": 1.25, "C2–H3": 1.2, "C2–O4": 1.3, "O4–H5": 1.0}, "bader_charge_e": 0.21, "bader_charges_e": {"O1": -0.99, "C2": 1.48, "H3": 0.13, "O4": -1.05, "H5": 0.64}, "work_function_eV": {"the_layer_alone": 8.29, "with_it": 7.72}, "wavenumbers_cm-1": "73i 95 152 221 275 327 648 747 943 1122 1265 1336 1558 1977 3253", "to_the_nearest_spectators_Å": ["H5–F(l) 1.93", "H3–F(l) 2.07", "H3–F(l) 2.22"], "structure_Å": "O1 0.00 0.00 2.08; C2 0.70 -1.04 2.18; H3 1.78 -1.11 1.68; O4 0.54 -1.92 3.13; H5 1.22 -2.65 3.01; Ir(s) -0.08 0.69 0.02; Ir(s) 1.25 -1.64 -0.02; F(l) 2.35 -3.80 1.96; F(l) 2.66 0.75 1.89; F(l) 3.93 -1.60 1.90"}}, "doubts": ["The barrier to getting through the layer from the gas has no estimate here, and may be what limits this step."], "run_times": ["a search for a fragment's layers with the learned potential PET-MAD (118 atoms): 2,085 s on 16 vCPUs (AMD EPYC).", "anneals by molecular dynamics, and relaxations with a learned potential, and not DFT (108 atoms): 127 s on one shared H100.", "relaxations with a learned potential, and not DFT (108 atoms): 1 s on one shared H100.", "rev-vdW-DF2 relaxation of a slab in our DFT code, 4 runs (108 atoms): 71 to 156 s each on 16 vCPUs (AMD EPYC).", "rev-vdW-DF2 single point on a slab in our DFT code, with a search for lower electronic states, 3 runs (108 to 113 atoms): 63 to 1,744 s each on 16 vCPUs (AMD EPYC, Intel Xeon).", "a search for a fragment's poses with the learned potential PET-MAD (101 atoms): 772 s on 16 vCPUs (AMD EPYC).", "a search for a step's saddles with the learned potential PET-MAD, 2 runs (101 to 113 atoms): 1,424 to 2,858 s each on 16 vCPUs (AMD EPYC).", "a search for a fragment's poses among spectators with the learned potential PET-MAD (113 atoms): 661 s on 16 vCPUs (Intel Xeon).", "rev-vdW-DF2 search for a saddle and its ends in our DFT code, with the learned potential PET-MAD choosing the steps (113 atoms): 2,358 s on 16 vCPUs (Intel Xeon).", "r²SCAN+rVV10 single point on a slab in our DFT code, with a search for lower electronic states, 2 runs (108 to 113 atoms): 305 to 319 s each on 16 vCPUs (AMD EPYC).", "optB88-vdW single point on a slab in our DFT code, with a search for lower electronic states, 2 runs (108 to 113 atoms): 67 to 163 s each on 16 vCPUs (AMD EPYC, Intel Xeon).", "RPBE single point on a slab in our DFT code, with a search for lower electronic states, 2 runs (108 to 113 atoms): 52 to 248 s each on 16 vCPUs (AMD EPYC, Intel Xeon).", "rev-vdW-DF2 force constants of an adsorbate by finite differences in our DFT code (113 atoms): 1,102 s on 16 vCPUs (Intel Xeon)."]}